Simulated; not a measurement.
{"molecule": "BH(PH3)", "what": "The cross section and rate for the ionisation of hydrido(phosphine)boron by electrons, with its polarisability, in the gas", "formula": "H4BP", "ligands": {"PH3": "phosphine"}, "about": "Each species is calculated as one molecule in vacuum, in its lowest form found. Molecules are chosen to fill series, and some have never been made.", "series": ["The ions of MH(PH3), in the gas", "The ions of B(PH3)X, in the gas", "The ions of BHL (L neutral), in the gas", "The ions of BHₙ(PH3), in the gas"], "method": {"structure": "The lowest form found of the neutral, a triplet, from starts that the learned potential OrbMol-v2 proposed. It was relaxed in ωB97X-D3(BJ), in PySCF.", "cross_section": "The binary-encounter-Bethe (BEB) model of Kim and Rudd (Phys. Rev. A 50, 3954), a formula with no fitted constant, on the binding and kinetic energies of Hartree–Fock orbitals from PySCF 2.15.1. Those are in def2-TZVP. The level with the largest share (100%) of the orbital that ωB97X-D3(BJ)'s ion lacks is moved to ωB97M-V's vertical ionisation energy, as is any that lies above that, and the others keep Hartree–Fock's energies, which are often too deep. The rates depend strongly on those levels, so they're rougher than the peak. It's the total over all the ions that a collision gives, but leaves out excitation followed by autoionisation. Orbitals of like energies are listed together. Atoms beyond Ne have that basis uncontracted, and SBKJC core potentials, after Huo and Kim (Chem. Phys. Lett. 319, 576). Ionisation from those cores is left out.", "on_G₀W₀'s_levels": "The same sum, on ωB97X-D3(BJ)'s orbitals in that basis, with their binding energies from PySCF's G₀W₀ (density-fitted, by analytic continuation), and with no level moved. Each estimates a band of the photoelectron spectrum, without spin–orbit coupling, though beyond about 20 eV a real band often breaks up into satellites. Levels that DFT puts deeper than 40 eV only keep DFT's energies, and are marked so. A level's make-up is Löwdin's, in the free atoms' orbitals. Each spin has levels of its own, which only roughly stand for the ion's multiplets.", "dipole_and_polarisability": "ωB97M-V without its VV10 term, in PySCF, with all electrons in x2c-TZVPPall and diffuse functions. The polarisability is the electronic part alone, from the dipole in small static fields."}, "checks_against_measurements": ["On 13 measured peak cross sections of main-group molecules (etchants, CO2 and halides of Si, Ga, Ge and Sn), BEB on Hartree–Fock's levels is off by a mean of 1.54 Å² (20.6%), and it misses the limits that were set beforehand (20% in values, 50% in their differences, and 85% of those with the right sign). Its mean signed error is -9.8%, and its largest is 3.71 Å². Its differences between related molecules are 38% off, and 10 of the 11 that are clearly not zero have the right sign. On those 13, BEB on G₀W₀'s levels is off by 22.7%, and misses the limits too. On 7 more (alcohols, oxides of nitrogen and C2H2), which are too few to judge, the two are off by 12.5% and 20.6%, or 16.1% and 19.5% with a rough value for SiMe4.", "The rates, and the cross sections away from the peak, aren't checked.", "On 240 measured photoelectron bands up to 20 eV, of 50 small closed-shell molecules with no metal (matched in order), G₀W₀ is off by a mean of 0.24 eV (1.6%) and at most 1.0 eV, which passes the limit of 3% that was set beforehand. On 58 measured first bands of closed shells, many with heavy atoms, G₀W₀ is off by a mean of 0.15 eV (1.3%) and at most 0.5 eV, which passes the limit of 3% that was set beforehand. Radicals' aren't checked.", "On 16 measured polarisabilities (of hydrides, halides, three metallocenes and OsO4), ωB97M-V is off by a mean of 0.31 Å³ (3.6%), which passes the limit of 6% that was set beforehand, as do its trends. It had no case like this one, so this counts as unchecked."], "vertical_ionisation_energy_eV": {"ωB97M-V": 7.27, "PBE0-D3(BJ)": 7.43, "r²SCAN-D4": 7.52, "B2GP-PLYP-D3(BJ)": 7.2, "CCSD(T)": 7.29}, "Hartree–Fock_orbitals_[binding_eV,kinetic_eV,electrons]": [[7.6, 18.4, 1, "moved to the ionisation energy"], [8.5, 19.7, 1], [13.2, 19.8, 1], [13.6, 20.0, 1], [15.2, 16.6, 1], [15.6, 16.7, 1], [16.0, 16.4, 2], [16.1, 21.7, 1], [18.6, 22.3, 1], [24.7, 10.7, 1], [25.4, 11.3, 1], [205.9, 296.7, 2]], "BEB_cross_section_Å²": {"8 eV": 0.143, "10 eV": 0.741, "12 eV": 1.32, "15 eV": 2.11, "20 eV": 3.79, "30 eV": 6.01, "50 eV": 7.42, "70 eV": 7.44, "100 eV": 6.89, "200 eV": 5.1, "500 eV": 2.83, "1000 eV": 1.68}, "its_peak": {"eV": 60, "Å²": 7.51}, "BEB_rate_coefficient_for_Maxwellian_electrons_m³_per_s": {"kT = 2 eV": {"value": 7.4e-16, "with_the_methods'_highest_and_lowest_ionisation_energies": [6.6e-16, 7.7e-16]}, "kT = 3 eV": {"value": 3.7e-15, "with_the_methods'_highest_and_lowest_ionisation_energies": [3.4e-15, 3.8e-15]}, "kT = 5 eV": {"value": 1.7e-14, "with_the_methods'_highest_and_lowest_ionisation_energies": [1.6e-14, 1.7e-14]}, "kT = 10 eV": {"value": 6.6e-14, "with_the_methods'_highest_and_lowest_ionisation_energies": [6.4e-14, 6.7e-14]}}, "on_G₀W₀'s_levels": {"G₀W₀_levels_[binding_eV,kinetic_eV,electrons,make-up]": [[7.4, 19.3, 1, "71% B 2p"], [8.0, 20.4, 1, "68% B 2p"], [12.6, 20.0, 1, "39% H 1s, 33% B 2p"], [13.1, 20.3, 1, "38% H 1s, 33% B 2p"], [14.5, 16.4, 1, "48% H 1s, 48% P 3p"], [15.0, 16.5, 2, "47% H 1s, 47% P 3p"], [15.3, 16.5, 1, "47% H 1s, 46% P 3p"], [15.4, 22.4, 1, "36% P 3p, 33% B 2s"], [16.6, 22.9, 1, "37% B 2s, 36% P 3p"], [22.5, 10.9, 2, "55% P 3s, 30% H 1s"], [185.8, 296.3, 2, "99% B 1s", "DFT's"]], "BEB_cross_section_Å²": {"8 eV": 0.113, "10 eV": 0.784, "12 eV": 1.37, "15 eV": 2.25, "20 eV": 4.18, "30 eV": 6.59, "50 eV": 8.03, "70 eV": 7.99, "100 eV": 7.38, "200 eV": 5.42, "500 eV": 3.0, "1000 eV": 1.78}, "its_peak": {"eV": 58, "Å²": 8.09}, "BEB_rate_coefficient_for_Maxwellian_electrons_m³_per_s": {"kT = 2 eV": 7.8e-16, "kT = 3 eV": 4e-15, "kT = 5 eV": 1.8e-14, "kT = 10 eV": 7.2e-14}, "agreement": "Its first level, at 7.40 eV, is 2% above ωB97M-V's vertical ionisation energy. Its peak is 8% above that on Hartree–Fock's levels, and its rate at kT = 3 eV is 7% above theirs."}, "in_ωB97M-V": {"dipole_moment_D": 3.08, "mean_polarisability_Å³": 7.77}, "atoms_in_ωB97X-D3(BJ)_Å": "B 0.000 0.000 0.000; H 0.261 -1.079 -0.413; P -1.026 0.657 1.332; H -2.432 0.447 1.352; H -0.766 0.331 2.691; H -0.990 2.058 1.410", "run_times": ["ωB97X-D3(BJ) relaxations of a neutral species, with its vibrations, and its single points in four functionals and with spin–orbit coupling, and its ions at that structure, its Hartree–Fock orbitals and its dipole in small fields, in PySCF (6 atoms): 217 s on 4 vCPUs (AMD EPYC).", "ωB97X-D3(BJ) single points of a neutral and its cation, with the neutral's Hartree–Fock orbitals and G0W0 levels, in PySCF (6 atoms): 17 s on 4 vCPUs (AMD EPYC)."]}